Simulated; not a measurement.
{"formula": "Ca2Pt3AlSi4", "space_group": "P-4m2", "property": "optical response and colour of a metal", "method": {"name": "r²SCAN", "program": "dft", "known_error": "In our tests on 21 metals, its reflectance near 633 nm missed the measured one by 4 percentage points in the median, but by 19 to 28 in copper, TiN and AuAl₂, and in an earlier test by 38 in VN."}, "notes": ["The spectrum is that of independent particles, without local fields or spin–orbit coupling. The free electrons' damping isn't calculated, but taken as 0.1 eV. The transitions between bands are smeared by 0.1 eV, and their lifetimes, which would smooth peaks and dips, are left out.", "A reflectance is a flat surface's at normal incidence, and the colour is that of its mirror reflection in daylight. They and ε are means over polarisations. The film is free-standing and has that mean ε, and the sunlight is AM1.5G. The sphere is far smaller than the wavelength, and a value for a range is a mean over photon energy. The dip is the lowest clear local minimum from 390 to 750 nm, and its place is only rough.", "The lowest plasmon is taken as the first energy at which ε₁ rises through zero with an ε₂ under 2, or under 5 if that zero is sharp. The strongest peak of energy loss can lie far higher. Over 8 eV ε₁ often grazes zero, so the plasmon can be many eV wide, and another zero could have counted. Its energy hasn't been tested against measurement."], "values": {"unscreened_plasma_energy_of_free_electrons_eV": 5.17, "least_unscreened_plasma_energy_over_polarisations_eV": 3.9, "polarisation_of_plasmon_and_onset": "across c", "lowest_plasmon_eV": 17.03, "interband_onset_eV": null, "reflectance_percent": {"450 nm": 34, "550 nm": 48, "633 nm": 59, "650 nm": 60}, "permittivity_at_633_nm": {"ε1": -6.2, "ε2": 12}, "dip_in_reflectance": {"wavelength_nm": 440, "reflectance_percent": 33}, "interband_ε2": {"0.5 eV": 72, "0.75 eV": 39, "1 eV": 22, "1.25 eV": 18, "1.5 eV": 16, "2 eV": 11, "3 eV": 9.2, "5 eV": 7.5}, "plasmonic_quality_−ε1/ε2_at_633_nm": 0.52, "colour_CIELAB": {"L*": 75, "a*": 4, "b*": 16, "C*": 16}, "sunlight_absorbed_by_an_opaque_piece_percent": 40, "daylight_through_a_10_nm_film_percent": 42, "width_of_hyperbolic_range_eV": 0.0, "absorption_of_a_small_sphere_in_water_um2_per_um3": {"400 to 700 nm": 24, "700 to 1350 nm": 6.6}, "mean_interband_ε2_from_800_to_2500_nm": 30}, "structure": {"cell": {"a": 4.106, "c": 10.365}, "sites": [["Ca", "2g", 0, 0.5, 0.2528], ["Pt", "1a", 0, 0, 0], ["Pt", "2g", 0, 0.5, 0.6241], ["Al", "1b", 0.5, 0.5, 0], ["Si", "1c", 0.5, 0.5, 0.5], ["Si", "1d", 0, 0, 0.5], ["Si", "2g", 0, 0.5, 0.8561]], "relaxed_in": "r²SCAN", "starting_structure": "a calculated one from the Alexandria database"}, "ground_state": {"method": "r²SCAN", "program": "dft", "energy_above_hull_meV_per_atom": 20, "magnetic_order": "none"}, "notes_on_the_results": {"notes": ["The free electrons' plasma energy is 5.17 eV (5.7 across c and 3.9 along c). The plasmon is given for light polarised across c, where the crystal conducts best. That polarisation's ε₁ first rises through zero at 2.52 eV, but with an ε₂ of 7.9 that is too damped to count as a plasmon. The lowest zero that is sharp, or has little loss, is the plasmon at 17.03 eV.", "Up to 8 eV, the mean ε₂ of the transitions between bands has a local peak of 10 at 3.2 eV. For light polarised across c, the ε₂ of the transitions between bands is already over 1 at 0.3 eV, the lowest energy that is looked at, so no onset is given. A clear window, in which it stays under 1 just above the plasmon, is looked for only where the plasmon lies under 5 eV.", "At 633 nm, depending on the polarisation, it reflects 60% across c and 57% along c, a contrast of 3 points.", "Between 0.5 and 5 eV, a small sphere of it in water absorbs with its most prominent peak at 2.43 eV, where its cross-section for each volume is 29 μm² per μm³ and ε is −1.8 + 8.4i for the polarisation that absorbs most. By 5 eV that cross-section has risen further, to 59. The sphere's plasmon needs ε₁ near −3.5 and a small ε₂.", "From 5.13 eV to 6.61 eV, ε₁ is negative for one polarisation and positive for another, and that is the widest of several such stretches. But to count as hyperbolic it has to be larger in size than ε₂ in both, and no such range is 0.05 eV wide. Within that stretch it comes nearest at 5.84 eV, where ε is 0.82 + 6.2i across c and −2.0 + 6.0i along c."]}, "run_times": {"this_property": ["r²SCAN single point with independent-particle optics (10 atoms, 384 k-points, 192-point k-mesh for the optics, 126 bands, k·p interpolation between the k-points): 66 s on 4 vCPUs (AMD EPYC)."]}}